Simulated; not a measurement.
{"formula": "BaSc2Te4", "space_group": "Pnma", "property": "dielectric response", "method": {"name": "r²SCAN perturbation theory for the field, and r²SCAN+rVV10 finite displacements for the vibrations, at 0 K", "program": "dft", "known_error": "In our tests against measurements, in r²SCAN, electronic permittivities over 5, in transition metals' compounds, were typically 16% too high (12 crystals), and static ones under 20 in those compounds were 13% off (10, mostly measured at room temperature)."}, "notes": ["In our tests on crystals that have gaps under 1.5 eV and no Pb or Bi, the electronic permittivity was up to 40% off.", "The indices and the reflectance, at normal incidence, hold well below the gap and above the vibrations, and the polarisability is by Clausius and Mossotti's relation. A single permittivity is a mean over directions, and the single index and the reflectance follow from the mean electronic permittivity. The principal indices are listed lowest first, and the birefringence is their spread.", "Tensors have x along a and y in the plane of a and b, and a Born tensor is that of the atom at its site's listed position, with a row for each direction of the field. An element's sites are numbered in the structure's order.", "The listed frequencies are harmonic, at Γ and transverse, with each degenerate set given once. Stability away from Γ wasn't calculated.", "The values leave out spin–orbit coupling.", "The remaining notes are on the crystal's structure and ground state.", "Without spin–orbit coupling, a narrow gap in r²SCAN+rVV10 of a compound of Sb, Te, Hg or Tl can be too wide as well as too narrow.", "With spin–orbit coupling a gap in r²SCAN+rVV10 is usually too narrow, so it needn't be nearer the real one than the gap without."], "caution": "Some of these results are doubtful; see the notes after them.", "structure": {"cell": {"a": 13.349, "b": 4.284, "c": 15.595}, "sites": [["Ba", "4c", 0.2374, 0.25, 0.1718], ["Sc", "4c", 0.0561, 0.25, 0.3904], ["Sc", "4c", 0.0804, 0.25, 0.9035], ["Te", "4c", 0.0882, 0.25, 0.5738], ["Te", "4c", 0.297, 0.25, 0.8502], ["Te", "4c", 0.3781, 0.25, 0.5264], ["Te", "4c", 0.4716, 0.25, 0.2845]], "relaxed_in": "r²SCAN+rVV10", "starting_structure": "a calculated one from the Materials Project"}, "values": {"static_permittivity": 18.0, "electronic_permittivity": 9.45, "ionic_permittivity": 8.52, "refractive_index": 3.07, "principal_refractive_indices": [2.988, 3.081, 3.149], "birefringence": 0.161, "reflectance_below_the_gap": 0.259, "electronic_polarisability_Å3_per_formula_unit": 39.3, "static_permittivity_tensor": [[16.0, 0, 0], [0, 20.0, 0], [0, 0, 17.9]], "electronic_permittivity_tensor": [[8.93, 0, 0], [0, 9.91, 0], [0, 0, 9.49]], "born_charges_e": [{"site": "Ba", "mean": 2.79, "tensor": [[3.08, 0, -0.12], [0, 2.3, 0], [0.18, 0, 2.99]]}, {"site": "Sc1", "mean": 3.97, "tensor": [[3.06, 0, -0.2], [0, 4.51, 0], [0.05, 0, 4.35]]}, {"site": "Sc2", "mean": 3.91, "tensor": [[3.52, 0, -0.55], [0, 4.71, 0], [-0.36, 0, 3.5]]}, {"site": "Te1", "mean": -2.56, "tensor": [[-2.22, 0, -0.15], [0, -2.91, 0], [-0.04, 0, -2.55]]}, {"site": "Te2", "mean": -2.78, "tensor": [[-3.4, 0, -0.16], [0, -2.99, 0], [-0.07, 0, -1.96]]}, {"site": "Te3", "mean": -2.58, "tensor": [[-1.99, 0, 0.15], [0, -3.01, 0], [0.06, 0, -2.74]]}, {"site": "Te4", "mean": -2.75, "tensor": [[-2.05, 0, 0.63], [0, -2.61, 0], [0.7, 0, -3.6]]}], "infrared_active_frequencies_cm-1": [39, 44, 49, 57, 64, 75, 75, 80, 81, 81, 85, 95, 96, 97, 102, 103, 106, 107, 119, 123, 136, 139, 161, 175, 178, 180, 196, 206, 231, 236, 242, 245], "permittivity_that_each_adds": [0.01, 0.0, 0.0, 0.01, 0.02, 0.02, 0.05, 0.13, 0.04, 0.05, 0.35, 0.04, 0.19, 0.69, 0.07, 0.01, 0.55, 0.1, 0.03, 0.08, 0.0, 0.01, 1.47, 1.68, 0.7, 0.26, 1.38, 0.49, 0.03, 0.01, 0.03, 0.0], "other_optical_frequencies_cm-1": [39, 41, 47, 51, 53, 55, 56, 60, 63, 63, 66, 66, 66, 71, 83, 85, 86, 89, 90, 97, 98, 98, 99, 101, 102, 104, 106, 106, 107, 108, 109, 128, 129, 136, 136, 159, 159, 161, 171, 172, 175, 177, 192, 195, 203, 228, 228, 236, 240], "highest_polar_longitudinal_frequency_cm-1": 250}, "ground_state": {"method": "r²SCAN+rVV10", "program": "dft", "energy_above_hull_meV_per_atom": 0, "magnetic_order": "none"}, "notes_on_the_results": {"notes": ["The least direct gap is only 0.66 eV in r²SCAN+rVV10, whose gaps are usually too narrow, so the electronic permittivity and the figures that grow with it may be too large. In our tests r²SCAN's ε∞ was 7% above measurement in GaAs, but 29% in Cu₂O, whose band edge has d states.", "Of the 8.52 that the ions add to the mean permittivity, 1.68 comes from the vibration at 175 cm⁻¹ (kinetic energy 82% Sc and 17% Te), 1.47 from that at 161 cm⁻¹ (80% Sc and 20% Te) and 1.38 from that at 196 cm⁻¹ (83% Sc and 16% Te). The lowest vibration that adds 0.1 or more is at 80 cm⁻¹ (65% Ba and 30% Te), and adds 0.13. The polar vibrations' mean frequency, weighted by what each adds and taken over inverse squares, is 136 cm⁻¹.", "The lowest optical vibration's kinetic energy is 65% Te, 25% Ba and 11% Sc, and the highest one's 87% Sc and 12% Te.", "The structure's symmetry forbids piezoelectricity.", "The remaining notes are on the crystal's structure and ground state.", "The ground state's band edges weren't searched for again with spin–orbit coupling, so its gap with that may be too wide."]}, "run_times": {"this_property": ["r²SCAN+rVV10 finite-difference Γ-point phonons with their ground state (28 atoms, 60 k-points): 14 min on 16 vCPUs (AMD EPYC).", "r²SCAN DFPT permittivity and Born charges with their ground state (28 atoms, 60 k-points, further k-points of its own for the field's response): 4.8 min on 16 vCPUs (AMD EPYC).", "Together these used 5.0 vCPU-hours."]}}